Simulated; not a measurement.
{"layers_of": "CHC", "formula": "C2H", "series": "Only the coverage changes.", "face": "δ-Ni₂Si(100)", "about": "Part of a network of reactions for the thermal atomic layer deposition of Ni2Si on itself. The slab was cut from the crystal at rev-vdW-DF2's lattice (a = 5.016, b = 3.715, c = 7.040 Å), and is 6.9 Å thick, with its lowest 44% of atoms held and Ni outermost. In rev-vdW-DF2 it had the lowest surface energy, by only 1 to 3%, of 57 endings of 9 low-index faces that aren't polar, each in its smallest cell, at chemical potentials midway between those of the film's equilibria with its two neighbouring solids. In rev-vdW-DF2's tests of this slab with Cl, CO and an adatom, a finer k-mesh than the energies' moved an energy of adsorption by up to 0.007 eV (0.5%), a wider cell (where the site was the same) by 0.009 eV (0.7%), and more held layers by 0.07 eV (5.0%), where the percentages are of those energies' mean size. The film is taken to be this form of the crystal, though it may grow in another, or be amorphous.", "method": "Plane-wave PAW DFT in our DFT code. rev-vdW-DF2 made the structures and vibrations, from starts that learned potentials proposed, and r²SCAN+rVV10, optB88-vdW and RPBE are single points on those structures. optB88-vdW is close kin to rev-vdW-DF2, so their agreement shows little. RPBE has no dispersion, so it binds large fragments too weakly, to the slab and to each other. A star marks what is adsorbed. Energies are electronic, with no zero-point energy unless they say so. PET-MAD ran with D3 dispersion. The slab is Ni48Si24, with its lowest 32 atoms held, in a cell of 1.05 nm² by 25 Å, with a dipole correction. Its k-mesh is 2×2 shifted for structures and 3×3 for energies, which are extrapolated from a Gaussian smearing of 0.2 eV. Each energy had a search for lower electronic states. rev-vdW-DF2's also tested for a magnet, and the other methods have spin only where it found one. Each layer is the lowest that was found with every copy whole and touching the slab, and with no atom of the slab over about 1.8 Å from its site. It has to repeat with the cell, so an order that doesn't fit is missed. Copies may not come within bonding distance, of about 1.25 single bonds, except by metal, Si or B atoms, or as bare P. Nothing here tests a layer against breaking up, or against a compound of the film.", "known_errors": ["Against 9 binding energies of H, O and small molecules on Ru, Rh and Ir, derived from measurements, the mean absolute error was 0.33 eV (29% of the mean size) in rev-vdW-DF2, 0.49 (43%) in r²SCAN+rVV10, 0.33 (29%) in optB88-vdW and 0.29 (25%) in RPBE. In rev-vdW-DF2, all of them were too strong. RPBE's error is mostly that of NH₃ and two alkanes, which it binds too weakly or not at all. In rev-vdW-DF2, 7 differences between them of over 0.2 eV (0.61 on average) were 25% off, and 100% had the right sign. So rev-vdW-DF2 missed our pass mark (0.2 eV and 25%, with differences under 50% off and 85% right in sign). Trends between faces are barely tested. No measured case had a halogen, a precursor or a large ligand, or was on Mo or a compound.", "Against the 7 densest layers seen in vacuum on Ru and Rh, the mean absolute error was 0.10 of a layer (17% of the mean size) in rev-vdW-DF2, 0.14 (23%) in r²SCAN+rVV10, 0.10 (17%) in optB88-vdW and 0.08 (14%) in RPBE. Ours end where one more molecule binds by under 30 kT, partly at assumed temperatures, and Cl's and Br's were 56% and 31% too dense in rev-vdW-DF2, though slow sticking may limit the measured ones. Against 2 measured falls of binding with coverage on Ru, the mean absolute error was 0.18 eV (41% of the mean size) in rev-vdW-DF2, 0.15 (34%) in r²SCAN+rVV10, 0.18 (40%) in optB88-vdW and 0.07 (16%) in RPBE. So rev-vdW-DF2 met our pass mark (20% in the layers, and 0.2 eV and 50% in the falls). No measured case was of a large ligand, or on Mo or a compound.", "For 42 random fragments and faces, a search twice as long from another seed differed by 0.010 eV a copy on average over 216 counts (4% of their mean change with coverage), and 0.24 at worst, where no atom of the slab had moved by over 0.8 Å. Where one had, it was 0.037 eV a copy on average over 69 counts (11% of their mean change with coverage), and 0.23 at worst.", "In 54 random cases with no spin in the narrower cells, VASP's r²SCAN+rVV10 gave the changes in a copy's mean energy with coverage within 0.011 eV of this program's on average (2.4% of their mean size), and 0.05 eV at worst."], "search": "At each count the learned potential PET-MAD began 64 to 112 relaxations, of ordered and random arrangements and of changes to the lowest. Another learned potential also ranked the lowest, with short anneals. DFT relaxed up to 5 of each count, and a lower one may exist.", "reaction": "2 CH4(g) → CHC* + 3.5 H2(g)", "how_to_read": "A further copy's energy is the mean for those added since the row before. Structures have z from the clean slab's highest atom. Distances between copies leave out H. Only the last listed copy vibrates, with everything else still, and it needn't be a typical one.", "clean_face_in_rev-vdW-DF2": {"sides_Å": [[10.24, 0.0], [-0.55, 10.22]], "repeats_of_its_smallest_cell": 4, "work_function_eV": 4.95, "highest_atoms_Å": "Ni 7.19 0.84 -2.36; Ni 4.50 3.40 -2.36; Ni 9.34 8.51 -2.36; Ni 1.80 5.95 -2.36; Ni 5.19 6.83 -1.86; Ni 2.49 9.38 -1.86; Ni 7.89 4.27 -1.86; Ni 0.35 1.72 -1.85; Ni 6.86 8.59 -1.33; Ni 4.71 0.92 -1.33; Ni 9.55 6.03 -1.33; Ni 2.01 3.48 -1.33; Si 8.38 10.20 -0.63; Si 6.24 2.53 -0.63; Si 0.85 7.64 -0.63; Si 3.54 5.09 -0.63; Si 4.67 8.98 -0.65; Si 2.52 1.31 -0.65; Si 7.36 6.42 -0.64; Si -0.17 3.87 -0.65; Ni 3.08 7.30 -0.69; Ni 0.39 9.86 -0.69; Ni 5.78 4.75 -0.69; Ni 8.47 2.20 -0.69; Ni 6.74 0.36 0.00; Ni 4.04 2.91 0.00; Ni 8.88 8.02 0.00; Ni 1.34 5.47 0.00"}, "layers": [{"copies": 1, "per_nm²": 1.0, "each_further_copy_eV": {"rev-vdW-DF2": 3.24, "r²SCAN+rVV10": 3.48, "optB88-vdW": 3.25, "RPBE": 3.79, "range": "0.55 eV, 16% of their mean size (0.24 eV without RPBE)", "signs": "agree"}, "in_rev-vdW-DF2": {"copies_by_their_bonds": {"C to 1 Ni; C to 2 Ni": 1}, "bonds_to_the_slab_Å": {"C–Ni": "1.83 to 2.27"}, "mean_bader_charge_e": -0.49, "work_function_eV": 4.88, "largest_move_of_a_slab_atom_Å": 0.31, "the_last_copy's_wavenumbers_cm-1": "85 225 282 383 415 583 742 1649 3190", "structure_Å": "C 9.93 6.81 1.19; C 10.60 5.90 1.80; H 10.74 5.40 2.75"}}, {"copies": 2, "per_nm²": 1.9, "each_further_copy_eV": {"rev-vdW-DF2": 3.21, "r²SCAN+rVV10": 3.42, "optB88-vdW": 3.24, "RPBE": 3.94, "range": "0.73 eV, 21% of their mean size (0.21 eV without RPBE)", "signs": "agree"}, "mean_of_all_copies_eV": {"rev-vdW-DF2": 3.23, "r²SCAN+rVV10": 3.45, "optB88-vdW": 3.24, "RPBE": 3.87}, "in_rev-vdW-DF2": {"copies_by_their_bonds": {"C to 1 Ni; C to 2 Ni": 1, "C to 1 Ni and 1 Si; C to 3 Ni and 1 Si": 1}, "bonds_to_the_slab_Å": {"C–Ni": "1.83 to 2.24", "C–Si": "1.88 to 1.99"}, "to_the_nearest_other_copy_Å": "4.54", "mean_bader_charge_e": -1.04, "work_function_eV": 4.74, "largest_move_of_a_slab_atom_Å": 0.52, "the_last_copy_is_bonded": "C to 1 Ni and 1 Si; C to 3 Ni and 1 Si", "the_last_copy's_wavenumbers_cm-1": "296 378 419 487 577 715 1056 1205 3031", "structure_Å": "C 5.50 1.33 1.24; C 4.56 1.94 1.87; H 4.08 2.07 2.83; C 4.81 6.27 -0.01; C 6.02 6.08 0.71; H 6.09 5.75 1.75"}}, {"copies": 3, "per_nm²": 2.9, "each_further_copy_eV": {"rev-vdW-DF2": 3.27, "r²SCAN+rVV10": 3.52, "optB88-vdW": 3.27, "RPBE": 3.86, "range": "0.59 eV, 17% of their mean size (0.25 eV without RPBE)", "signs": "agree"}, "mean_of_all_copies_eV": {"rev-vdW-DF2": 3.24, "r²SCAN+rVV10": 3.47, "optB88-vdW": 3.25, "RPBE": 3.86}, "in_rev-vdW-DF2": {"copies_by_their_bonds": {"C to 1 Ni; C to 2 Ni": 2, "C to 1 Ni and 1 Si; C to 3 Ni and 1 Si": 1}, "bonds_to_the_slab_Å": {"C–Ni": "1.83 to 2.29", "C–Si": "1.87 to 1.96"}, "to_the_nearest_other_copy_Å": "4.00 to 4.51", "mean_bader_charge_e": -0.88, "work_function_eV": 4.7, "largest_move_of_a_slab_atom_Å": 0.63, "the_last_copy_is_bonded": "C to 1 Ni; C to 2 Ni", "the_last_copy's_wavenumbers_cm-1": "94 230 289 387 408 574 740 1658 3199", "structure_Å": "C 5.51 1.35 1.22; C 4.58 1.97 1.85; H 4.11 2.10 2.82; C 4.77 6.26 0.00; C 6.00 6.09 0.69; H 6.08 5.73 1.73; C -0.35 6.85 1.25; C 0.30 5.93 1.86; H 0.42 5.43 2.82"}}, {"copies": 4, "per_nm²": 3.8, "each_further_copy_eV": {"rev-vdW-DF2": 3.29, "r²SCAN+rVV10": 3.52, "optB88-vdW": 3.28, "RPBE": 4.03, "range": "0.75 eV, 21% of their mean size (0.24 eV without RPBE)", "signs": "agree"}, "mean_of_all_copies_eV": {"rev-vdW-DF2": 3.25, "r²SCAN+rVV10": 3.48, "optB88-vdW": 3.26, "RPBE": 3.9}, "in_rev-vdW-DF2": {"copies_by_their_bonds": {"C to 1 Ni; C to 2 Ni": 2, "C to 1 Ni and 1 Si; C to 3 Ni and 1 Si": 2}, "bonds_to_the_slab_Å": {"C–Ni": "1.83 to 2.28", "C–Si": "1.87 to 1.98"}, "to_the_nearest_other_copy_Å": "3.71 to 4.54", "mean_bader_charge_e": -1.06, "work_function_eV": 4.6, "largest_move_of_a_slab_atom_Å": 0.69, "the_last_copy_is_bonded": "C to 1 Ni and 1 Si; C to 3 Ni and 1 Si", "the_last_copy's_wavenumbers_cm-1": "290 373 427 493 591 717 1063 1200 3020", "structure_Å": "C 5.46 1.34 1.28; C 4.55 1.99 1.89; H 4.07 2.16 2.85; C 4.79 6.29 0.00; C 6.02 6.11 0.68; H 6.11 5.75 1.72; C -0.31 6.83 1.33; C 0.39 5.93 1.92; H 0.58 5.44 2.87; C 10.09 1.31 -0.01; C 9.85 2.52 0.68; H 9.49 2.59 1.72"}}, {"copies": 5, "per_nm²": 4.8, "each_further_copy_eV": {"rev-vdW-DF2": 3.85, "r²SCAN+rVV10": 4.0, "optB88-vdW": 3.96, "RPBE": 4.57, "range": "0.72 eV, 18% of their mean size (0.15 eV without RPBE)", "signs": "agree"}, "mean_of_all_copies_eV": {"rev-vdW-DF2": 3.37, "r²SCAN+rVV10": 3.59, "optB88-vdW": 3.4, "RPBE": 4.04}, "in_rev-vdW-DF2": {"copies_by_their_bonds": {"C to 1 Ni and 1 Si; C to 3 Ni and 1 Si": 2, "C to 1 Ni; C to 2 Ni": 2, "C to 1 Ni; C to 2 Ni and 1 Si": 1}, "bonds_to_the_slab_Å": {"C–Ni": "1.82 to 2.35", "C–Si": "1.87 to 2.07"}, "to_the_nearest_other_copy_Å": "2.83 to 3.43", "mean_bader_charge_e": -0.99, "work_function_eV": 4.25, "largest_move_of_a_slab_atom_Å": 0.73, "the_last_copy_is_bonded": "C to 1 Ni; C to 2 Ni", "the_last_copy's_wavenumbers_cm-1": "91 261 293 364 436 604 713 1695 3215", "structure_Å": "C 2.54 4.26 0.96; C 3.03 3.39 1.78; H 3.05 3.03 2.80; C 10.06 1.30 0.00; C 9.84 2.53 0.68; H 9.50 2.60 1.73; C -0.31 6.83 1.30; C 0.41 5.96 1.91; H 0.63 5.53 2.88; C 4.82 6.36 -0.07; C 5.99 6.15 0.69; H 6.01 5.84 1.74; C 5.16 1.64 1.14; C 5.82 0.85 1.88; H 6.01 0.45 2.87"}}, {"copies": 6, "per_nm²": 5.7, "each_further_copy_eV": {"rev-vdW-DF2": 3.82, "r²SCAN+rVV10": 3.99, "optB88-vdW": 3.98, "RPBE": 4.55, "range": "0.73 eV, 18% of their mean size (0.17 eV without RPBE)", "signs": "agree"}, "mean_of_all_copies_eV": {"rev-vdW-DF2": 3.45, "r²SCAN+rVV10": 3.65, "optB88-vdW": 3.5, "RPBE": 4.12}, "in_rev-vdW-DF2": {"copies_by_their_bonds": {"C to 1 Ni; C to 2 Ni and 1 Si": 2, "C to 1 Ni and 1 Si; C to 3 Ni and 1 Si": 2, "C to 1 Ni; C to 3 Ni": 2}, "bonds_to_the_slab_Å": {"C–Ni": "1.87 to 2.20", "C–Si": "1.88 to 2.19"}, "to_the_nearest_other_copy_Å": "2.87 to 3.28", "mean_bader_charge_e": -0.92, "work_function_eV": 3.97, "largest_move_of_a_slab_atom_Å": 0.51, "the_last_copy_is_bonded": "C to 1 Ni; C to 3 Ni", "the_last_copy's_wavenumbers_cm-1": "106 260 287 395 448 610 769 1663 3213", "structure_Å": "C 2.60 4.28 1.14; C 3.10 3.38 1.90; H 3.17 2.94 2.88; C 7.41 9.41 1.18; C 8.03 8.61 1.95; H 8.19 8.21 2.94; C 10.14 1.32 -0.06; C 9.89 2.50 0.67; H 9.61 2.52 1.74; C -0.26 6.70 0.95; C 0.39 6.02 1.83; H 0.51 5.77 2.88; C 4.81 6.36 -0.07; C 5.99 6.17 0.67; H 6.03 5.89 1.73; C 5.06 1.52 0.87; C 5.73 0.90 1.77; H 5.88 0.71 2.83"}}, {"copies": 7, "per_nm²": 6.7, "each_further_copy_eV": {"rev-vdW-DF2": 3.83, "r²SCAN+rVV10": 4.09, "optB88-vdW": 3.92, "RPBE": 4.73, "range": "0.90 eV, 22% of their mean size (0.26 eV without RPBE)", "signs": "agree"}, "mean_of_all_copies_eV": {"rev-vdW-DF2": 3.5, "r²SCAN+rVV10": 3.72, "optB88-vdW": 3.56, "RPBE": 4.21}, "in_rev-vdW-DF2": {"copies_by_their_bonds": {"C to 1 Ni and 1 Si; C to 3 Ni and 1 Si": 3, "C to 1 Ni; C to 3 Ni": 2, "C to 1 Ni; C to 2 Ni and 1 Si": 2}, "bonds_to_the_slab_Å": {"C–Ni": "1.87 to 2.23", "C–Si": "1.87 to 2.26"}, "to_the_nearest_other_copy_Å": "2.85 to 3.01", "mean_bader_charge_e": -1.0, "work_function_eV": 3.88, "largest_move_of_a_slab_atom_Å": 0.41, "the_last_copy_is_bonded": "C to 1 Ni; C to 2 Ni and 1 Si", "the_last_copy's_wavenumbers_cm-1": "126 259 312 370 430 586 738 1722 3236", "structure_Å": "C 7.21 9.21 0.94; C 7.91 8.56 1.79; H 8.10 8.37 2.84; C 2.08 8.88 -0.15; C 3.20 8.72 0.70; H 3.16 8.40 1.75; C 7.58 3.80 -0.06; C 8.77 3.70 0.69; H 8.83 3.54 1.77; C 2.49 4.26 0.92; C 3.17 3.64 1.82; H 3.32 3.45 2.87; C 0.00 1.19 -0.11; C 1.15 1.06 0.69; H 1.17 0.80 1.75; C 5.33 1.85 1.21; C 5.90 1.01 1.99; H 6.03 0.62 2.99; C -0.10 6.90 1.16; C 0.58 6.15 1.94; H 0.81 5.80 2.93"}}, {"copies": 8, "per_nm²": 7.6, "each_further_copy_eV": {"rev-vdW-DF2": 4.01, "r²SCAN+rVV10": 4.37, "optB88-vdW": 3.97, "RPBE": 4.79, "range": "0.82 eV, 19% of their mean size (0.40 eV without RPBE)", "signs": "agree"}, "mean_of_all_copies_eV": {"rev-vdW-DF2": 3.57, "r²SCAN+rVV10": 3.8, "optB88-vdW": 3.61, "RPBE": 4.28}, "in_rev-vdW-DF2": {"copies_by_their_bonds": {"C to 1 Ni and 1 Si; C to 3 Ni and 1 Si": 4, "C to 1 Ni; C to 2 Ni and 1 Si": 4}, "bonds_to_the_slab_Å": {"C–Ni": "1.89 to 2.21", "C–Si": "1.89 to 2.18"}, "to_the_nearest_other_copy_Å": "2.85 to 3.04", "mean_bader_charge_e": -1.11, "work_function_eV": 3.7, "largest_move_of_a_slab_atom_Å": 0.35, "the_last_copy_is_bonded": "C to 1 Ni; C to 2 Ni and 1 Si", "the_last_copy's_wavenumbers_cm-1": "126 249 293 366 423 585 749 1705 3233", "structure_Å": "C 4.89 6.34 -0.13; C 6.03 6.26 0.69; H 6.05 6.04 1.76; C 0.05 1.23 -0.13; C 1.19 1.15 0.69; H 1.20 0.93 1.76; C 5.41 1.83 1.19; C 6.02 1.04 1.99; H 6.21 0.70 2.99; C 0.02 6.94 1.19; C 0.63 6.15 1.99; H 0.81 5.81 2.99; C 2.19 8.89 -0.13; C 3.34 8.82 0.69; H 3.35 8.59 1.76; C 7.58 3.78 -0.13; C 8.73 3.70 0.69; H 8.74 3.48 1.76; C 2.72 4.38 1.18; C 3.32 3.60 1.98; H 3.50 3.26 2.99; C 7.56 9.49 1.19; C 8.17 8.71 1.98; H 8.35 8.37 2.99"}}, {"copies": 9, "per_nm²": 8.6, "mean_of_all_copies_eV": {"rev-vdW-DF2": 3.63, "r²SCAN+rVV10": 3.89, "optB88-vdW": 3.65, "RPBE": 4.33}, "in_rev-vdW-DF2": {"copies_by_their_bonds": {"C to 1 Ni; C to 2 Ni and 1 Si": 3, "C to 1 Ni and 1 Si; C to 3 Ni and 1 Si": 2, "C to 1 Ni; C to 3 Ni": 1, "C to 1 Si": 1, "C to 1 Ni and 1 Si; C to 3 Ni and 2 Si": 1, "C to 2 Ni and 1 Si; C to 3 Ni and 1 Si": 1}, "bonds_to_the_slab_Å": {"C–Ni": "1.85 to 2.25", "C–Si": "1.84 to 2.42"}, "to_the_nearest_other_copy_Å": "2.79 to 2.99", "mean_bader_charge_e": -1.08, "work_function_eV": 3.73, "largest_move_of_a_slab_atom_Å": 1.36, "the_last_copy_is_bonded": "C to 1 Ni; C to 2 Ni and 1 Si", "the_last_copy's_wavenumbers_cm-1": "139 303 336 363 459 602 764 1668 3216", "structure_Å": "C 0.05 1.24 -0.18; C 1.19 1.09 0.65; H 1.18 0.79 1.70; C 7.61 9.68 1.20; C 8.25 8.98 2.07; H 8.43 8.72 3.10; C 2.47 4.17 0.93; C 3.22 3.60 1.79; H 3.41 3.40 2.84; C 7.20 6.09 2.46; C 6.95 5.77 3.61; H 6.72 5.49 4.62; C 8.06 4.90 -0.14; C 8.79 3.82 0.49; H 8.75 3.63 1.57; C 2.11 8.90 -0.17; C 3.22 8.82 0.70; H 3.18 8.52 1.76; C 5.46 2.02 1.25; C 6.11 1.26 2.04; H 6.38 0.95 3.03; C 5.90 6.85 -0.16; C 4.67 6.31 0.31; H 4.47 6.07 1.36; C 0.08 6.98 1.21; C 0.59 6.10 1.99; H 0.66 5.68 2.98"}}, {"copies": 12, "per_nm²": 11.5, "mean_of_all_copies_eV": {"rev-vdW-DF2": 4.12, "r²SCAN+rVV10": 4.42, "optB88-vdW": 4.11, "RPBE": 4.87}, "in_rev-vdW-DF2": {"copies_by_their_bonds": {"C to 1 Ni and 1 Si; C to 3 Ni and 1 Si": 4, "C to 1 Ni and 1 Si": 4, "C to 2 Ni; C to 3 Ni and 1 Si": 4}, "bonds_to_the_slab_Å": {"C–Ni": "1.92 to 2.19", "C–Si": "1.86 to 1.96"}, "to_the_nearest_other_copy_Å": "2.75 to 2.78", "mean_bader_charge_e": -1.09, "work_function_eV": 3.44, "largest_move_of_a_slab_atom_Å": 1.14, "the_last_copy_is_bonded": "C to 1 Ni and 1 Si", "the_last_copy's_wavenumbers_cm-1": "105 135 224 349 374 532 623 1906 3350", "structure_Å": "C 3.38 9.80 -0.28; C 2.43 10.39 0.61; H 2.40 10.13 1.67; C 6.08 7.24 -0.28; C 5.13 7.83 0.61; H 5.09 7.58 1.67; C 3.65 2.58 1.86; C 3.14 2.63 2.97; H 2.70 2.73 3.95; C 8.49 7.69 1.86; C 7.98 7.74 2.97; H 7.54 7.84 3.95; C 1.43 7.64 0.74; C 2.54 7.47 1.44; H 2.92 7.62 2.45; C -1.27 10.20 0.74; C -0.16 10.03 1.44; H 0.23 10.17 2.45; C 4.12 5.08 0.74; C 5.23 4.92 1.44; H 5.62 5.06 2.45; C 8.78 4.69 -0.28; C 7.82 5.27 0.61; H 7.79 5.02 1.67; C 1.24 2.13 -0.28; C 0.29 2.72 0.61; H 0.25 2.47 1.67; C 0.96 5.14 1.86; C 0.43 5.18 2.97; H -0.01 5.27 3.94; C 6.82 2.53 0.74; C 7.93 2.36 1.44; H 8.32 2.51 2.45; C 5.80 10.25 1.86; C 5.28 10.29 2.97; H 4.83 10.38 3.94"}}], "denser_layers": "With 13 copies PET-MAD's relaxations left no such layer: two copies came within bonding distance (28 starts); one of the slab's atoms left its site (4 starts). DFT didn't try that count. So the last row is where the search ended, and a real layer may saturate before or after it.", "lower_structures": ["In rev-vdW-DF2, with 12 in the cell, a start in which one of the slab's atoms left its site ended 2.00 eV a cell lower, so that layer is at best metastable."], "whether_the_methods_agree_on_further_copies": {"margin_eV": 0.05, "on_each_member's_sign": {"agree": 8, "disagree": 0}, "on_each_pair's_order": {"agree": 17, "disagree": 3, "too_close_to_tell": 8}}, "doubts": ["Some of these results are doubtful; see the notes after them."], "notes_on_the_results": {"doubts": ["With 9, 12 in the cell, atoms of the slab move by up to 1.4 Å, which the listed structures don't show. So those energies include a lifting of atoms or a rebuilding of the face, which wasn't searched for itself. They can lie several eV a cell above the lowest, so no further copy's energy is listed between such a row and the next."]}, "run_times": ["a search for a fragment's layers with the learned potential PET-MAD (120 atoms): 3,433 s on 16 vCPUs (AMD EPYC).", "anneals by molecular dynamics, and relaxations with a learned potential, and not DFT, 10 runs (75 to 108 atoms): 103 to 150 s each on one shared H100.", "relaxations with a learned potential, and not DFT, 10 runs (75 to 108 atoms): 1 to 2 s each on one shared H100.", "rev-vdW-DF2 relaxation of a slab in our DFT code, 43 runs (72 to 108 atoms): 23 to 363 s each on 16 vCPUs (AMD EPYC).", "rev-vdW-DF2 single point on a slab in our DFT code, with a search for lower electronic states, 12 runs (72 to 108 atoms): 17 to 451 s each on 16 vCPUs (AMD EPYC).", "r²SCAN+rVV10 single point on a slab in our DFT code, with a search for lower electronic states, 11 runs (72 to 108 atoms): 100 to 304 s each on 16 vCPUs (AMD EPYC).", "optB88-vdW single point on a slab in our DFT code, with a search for lower electronic states, 11 runs (72 to 108 atoms): 37 to 85 s each on 16 vCPUs (AMD EPYC).", "RPBE single point on a slab in our DFT code, with a search for lower electronic states, 11 runs (72 to 108 atoms): 30 to 65 s each on 16 vCPUs (AMD EPYC).", "rev-vdW-DF2 force constants of an adsorbate by finite differences in our DFT code, 10 runs (75 to 108 atoms): 341 to 449 s each on 16 vCPUs (AMD EPYC)."]}